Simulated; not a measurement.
{"formula": "Ta2Ni3S8", "space_group": "Pbam", "property": "point defect", "of": {"defect": "S vacancy", "site": ["S", "4h", 0.0788, 0.3604, 0.5]}, "method": {"name": "DD-RSH-CAM supercell at one k-point, with the atoms held where r²SCAN left them after a search in PBEsol, and corrected for its size", "program": "VASP 6.6.1, with our DFT code for the band gap and the permittivities, and pydefect 0.10.1 for the correction", "known_error": "Seven anion vacancies' levels were 0.2 eV from measured ones on average."}, "notes": ["VASP then ran DD-RSH-CAM on four of the defect's structures and on the perfect cell, with the atoms held. Those are the states that were stable in r²SCAN or might become so, and the hybrid hasn't tested any other charge. The valence-band top is the perfect cell's highest level, moved by r²SCAN's step from its k-point to the true top, and the gap of 0.9 eV is DD-RSH-CAM's by our DFT code. These values leave out spin–orbit coupling, which hardly changes the ground state's gap. DD-RSH-CAM's share of exact exchange falls from 100% at short range to 8% at long range, which is the inverse of the crystal's electronic permittivity, and is half way between at 0.4 Å. Where a band edge is made of d levels whose shell isn't full, DD-RSH-CAM's gap can be far too wide: by 1 to 3 eV in the monoxides from MnO to NiO (Liu et al., 2020, J. Phys.: Condens. Matter 32, 015502). In our tests it is 0.7 eV too wide in TiO₂, whose shell is empty, and in LiCoO₂, whose cobalt has no moment, it is 6.5 eV where HSE06 gives 4.2."], "caution": "Some of these results are doubtful; see the notes after them.", "values": {"stable_charges": null, "transition_levels": null}, "structure": {"cell": {"a": 10.36, "b": 14.264, "c": 3.327}, "sites": [["Ni", "2a", 0, 0, 0], ["Ni", "4g", 0.1484, 0.2681, 0], ["Ta", "4h", 0.1888, 0.8742, 0.5], ["S", "4g", 0.015, 0.8455, 0], ["S", "4g", 0.2122, -0.0002, 0], ["S", "4h", 0.0788, 0.3604, 0.5], ["S", "4h", 0.2321, 0.7086, 0.5]], "relaxed_in": "r²SCAN", "starting_structure": "a measured one from the Crystallography Open Database"}, "ground_state": {"method": "r²SCAN", "program": "our DFT code", "energy_above_hull_meV_per_atom": 0, "magnetic_order": "none"}, "notes_on_the_results": {"notes": ["Charges from +2 to −2 were calculated, in a supercell of 78 atoms whose images lie 10.0 Å apart. There, at one mean-value k-point, away from Γ, VASP relaxed twelve defect structures with PBEsol, and then, with r²SCAN, the best at each charge that the defect held. A relaxation stops, often at its first step in the second functional, once it is predicted to gain under 4 meV more in the first or 8 meV in the second, and that gain is counted. One that runs out of steps may have up to 50 meV left. The size correction (after Kumagai and Oba) uses a static permittivity of 12.1 to 17.7 by axis. Of three sites it is on the one that is lowest at a charge of +2, by 0.14 and 1.18 eV in PBEsol. Its other charges were started only there, and on another site its levels may differ. Of the four sites that S has, only three were calculated.", "Its levels in DD-RSH-CAM aren't settled, since not every run finished soundly.", "Counting from the valence-band top, the study from r²SCAN's energies, in HSE06's gap of 1.1 eV, has (+2/+1) at 0.20 eV; (+1/0) at 0.64 eV. That puts (+2/+1) 0.89 eV and (+1/0) 0.45 eV below HSE06's conduction-band bottom. Not all of that study's levels are settled.", "These further numbers aren't settled. A state at a charge of −1 isn't counted, since some of the charge is in a band. If it is counted, then by DD-RSH-CAM's own states, at +2, 0 and −1, the charge is −1 throughout the gap. The energy of so spread an electron depends on the cell. At its one k-point, the perfect crystal's lowest empty level lies 0.35 eV above the conduction-band bottom, and the electron gains up to 0.13 eV by exchange with itself.", "The remaining notes are on the crystal's structure and ground state.", "At its size, the gap in r²SCAN is typically 20 to 40% too narrow, by our tests, and can be under half the real one."]}, "run_times": {"this_property": ["Our DFT code, r²SCAN DFPT permittivity and Born charges with their ground state (26 atoms, 60 k-points, 144-point k-mesh for the density and further k-points of its own for the field's response): 4.7 min on 16 vCPUs (AMD EPYC).", "Our DFT code, RPA@r²SCAN dielectric matrix at one q-point with its ground state (26 atoms, 3 k-points, 2,051 empty bands, 150 eV screening cutoff): 2.3 min on 16 vCPUs (AMD EPYC).", "Our DFT code, DD-RSH-CAM single point, 2 runs (26 atoms, 32 k-points): 4.1 to 4.2 min each on 32 vCPUs (AMD EPYC).", "Our DFT code, DD-RSH-CAM's screened stand-in single point with band energies (26 atoms, 32 k-points, bands at 6 k-points): 6.5 min on 32 vCPUs (AMD EPYC).", "Our DFT code, HSE06 single point with band energies (26 atoms, 32 k-points, bands at 6 k-points): 5.5 min on 32 vCPUs (AMD EPYC).", "Our DFT code, HSE06 single point (26 atoms, 32 k-points): 3.2 min on 32 vCPUs (AMD EPYC).", "Our DFT code, r²SCAN single point with band energies (26 atoms, 40 k-points, bands at 4 k-points): 34 s on 4 vCPUs (AMD EPYC).", "Our DFT code, r²SCAN DFPT Γ-point phonons, permittivity and Born charges with their ground state (26 atoms, 60 k-points, 144-point k-mesh for the density and further k-points of its own for the field's response): 17 s on one H100 GPU.", "pydefect, finite-size charge corrections, 15 runs: 2 to 4 s each on 4 vCPUs (AMD EPYC), summing to 45 s.", "Its runs, timed or not, include those on the perfect crystal, and the semilocal search for the defect's structures."]}}